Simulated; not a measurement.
{"formula": "RhSb2", "space_group": "P2_1/c", "property": "point defect", "of": {"defect": "Se on Sb's site", "site": ["Sb", "4e", 0.1552, 0.1378, 0.8252]}, "method": {"name": "r²SCAN supercell at one k-point, searched from several starting structures in PBEsol, corrected for its size, and set against HSE06's band edges", "program": "VASP 6.6.1, with our DFT code for the band edges and the permittivity, and pydefect 0.10.1 for the correction", "known_error": "Twenty donors' levels were 0.15 eV from measured ones on average, but the seven deeper than 0.1 eV were 0.4 off and the worst 1.4; formation energies were 0.5 eV off for Schottky and Frenkel pairs, nearly all in halides, and a like calculation of neutral oxygen vacancies was 0.8 eV off; those tests had no host whose gap r²SCAN closes."}, "notes": ["This method can miss carriers that trap themselves on low-spin Co in its oxides, so it may miss one on Rh here, and a shallow level may in truth be deep."], "caution": "Some of these results are doubtful; see the notes after them.", "values": {"host_band_gap_eV": 0.12, "stable_charges": [1, 0], "transition_levels": [{"charges": "+1/0", "above_valence_band_eV": 0.11, "below_conduction_band_eV": 0.01, "kind": "shallow donor"}], "formation_energy_with_fermi_level_at_valence_band_top_eV": {"+1": 0.3, "0": 0.41}, "formation_energy_with_fermi_level_in_mid_gap_eV": 0.36, "growth_for_these_energies": {"favours_the_defect": "most", "chemical_potentials_from_elements_at_0_K_eV": {"Se": -0.66, "Sb": -0.26}, "in_equilibrium_with": ["solid RhSbSe from the Materials Project"]}}, "structure": {"cell": {"a": 6.661, "b": 6.606, "c": 6.738, "beta": 116.21}, "sites": [["Rh", "4e", 0.2288, -0.0001, 0.2133], ["Sb", "4e", 0.1552, 0.1378, 0.8252], ["Sb", "4e", 0.349, 0.6357, 0.1274]], "relaxed_in": "r²SCAN", "starting_structure": "a measured one from the Crystallography Open Database"}, "ground_state": {"method": "r²SCAN", "program": "our DFT code", "energy_above_hull_meV_per_atom": 0, "magnetic_order": "none"}, "notes_on_the_results": {"notes": ["Charges from +1 to −1 were calculated, in a supercell of 48 atoms whose images lie 9.7 Å apart. There, at one mean-value k-point, away from Γ, VASP relaxed eleven defect structures with PBEsol, and then, with r²SCAN, the best at each charge that the defect held. A relaxation stops, often at its first step in the second functional, once it is predicted to gain under 4 meV more in the first or 8 meV in the second, and that gain is counted. One that runs out of steps may have up to 50 meV left. The size correction (after Kumagai and Oba) uses a static permittivity of 32 to 35 by axis, from our DFT code's perturbation theory with r²SCAN. That functional gives this crystal a direct gap of only 0.18 eV, so the permittivity is a rough one, from a coarse k-mesh that avoids the points of high symmetry. Of two sites it is on the one that is lowest at a charge of +1, by 0.15 eV in PBEsol. Its other charges were started only there, and on another site its levels may differ.", "Aligned by the mean electrostatic potential, HSE06's valence-band top lies 0.16 eV below r²SCAN's, and its conduction-band bottom 0.11 eV below r²SCAN's, whose gap is 0.07 eV with the supercell's settings. Spin–orbit coupling is left out, and may narrow that gap by up to a few tenths of an eV. Unless it is said below, a deep level stays put while those edges move, so its depth changes by that edge's shift.", "The level (+1/0) is shallow: no deeper state of its electron was found by a search that began in PBEsol, and a hydrogen-like model with a calculated band mass of 0.51 free-electron masses binds it by under 0.01 eV.", "At a charge of +1, it has 3 Rh at 2.48 to 2.59 Å and 1 Sb at 2.85 Å, where Sb had 3 Rh at 2.61 Å and 1 Sb at 2.87 Å.", "With the Fermi level at the valence-band top, the formation energy is 0.81 eV at a charge of −1. By these runs that charge is never stable, and in a larger cell the defect may not keep it.", "The level (+1/0) lies so near the valence-band top that the charge +1 may not be stable. Only the nearest neighbours are listed, so longer bonds may be left out.", "The remaining notes are on the crystal's structure and ground state.", "In r²SCAN, a gap as narrow as this crystal's is often half the real one, or less."]}, "run_times": {"this_property": ["Our DFT code, r²SCAN single point, 2 runs (12 atoms): 11 s (32 k-points) and 26 s (144 k-points) on 4 vCPUs (AMD EPYC).", "Our DFT code, r²SCAN single point with band energies, 2 runs (12 atoms, 96 k-points): 9 s (bands at 56 k-points) and 18 s (bands at 155 k-points) on 16 vCPUs (AMD EPYC).", "Our DFT code, r²SCAN single point with band energies, 3 runs (12 atoms): from 13 s (72 k-points, bands at 4 k-points) to 20 s (96 k-points, bands at 20 k-points) on 4 vCPUs (AMD EPYC), summing to 51 s.", "Our DFT code, HSE06 single point with band energies, 3 runs (12 atoms, 64 k-points): from 4.1 min (bands at 5 k-points) to 5.5 min (bands at 7 k-points) on 16 vCPUs (AMD EPYC), summing to 14 min.", "Our DFT code, r²SCAN DFPT permittivity and Born charges with their ground state (12 atoms, 36 k-points): 4.1 min on 16 vCPUs (AMD EPYC).", "Our DFT code, r²SCAN DFPT Γ-point phonons with their ground state (12 atoms, 36 k-points): 15 min on 16 vCPUs (AMD EPYC).", "pydefect, finite-size charge corrections, 11 runs: 2 to 3 s each on 4 vCPUs, summing to 24 s.", "Its runs, timed or not, include those on the perfect crystal, and any on an element, but not those behind its hull of competing phases."]}}